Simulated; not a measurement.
{"material": "Au₅Sn with Cu on 4 of 20 Au sites", "family": "alloyed compounds of solder joints and wire bonds", "design": {"compound": "Au5Sn", "pad_additive": "Cu", "pad_percent": 20, "solder_additive": "none", "solder_percent": 10}, "formula": "Au4CuSn", "started_from": "a measured structure of the plain compound (Osada et al., Transactions of the Japan Institute of Metals, 1974; Crystallography Open Database 1510571)", "space_group_of_that_start": "R32", "method": "r²SCAN, at 0 K, with the cell and atoms relaxed and without spin–orbit coupling", "check_against_measurements": {"summary": "For plain compounds the change of volume passed its check against diffraction, where differences between two missed by 1.6 percentage points (root mean square, 106 crystals), or 2.1 for those of Fe and Co (19). So did an additive's effect on it in alloys without Fe or Co, missing by 0.8 in 10 series. The heat was compared with calorimetry on 52 crystals, and on 11 additions, whose effects it missed by 3.7 kJ for each mole of atoms, against a bar of 2.5, and the energy above rivals is unchecked.", "properties": {"change of volume": {"bar": "missed, with an error in an additive's effect of 1.01 percentage points in alloys with Fe or Co, the only ones that missed, against a bar of 1 and 1.7 for predicting no change", "least_change_taken_as_resolved": "2.2 percentage points"}, "heat of reaction": {"bar": "missed, with an error in a change of 11 kJ for each mole of atoms, against a bar of 8 and 27 for predicting no change", "least_change_taken_as_resolved": "11.1 kJ/mol of atoms"}}}, "warnings": "The compound is in the lowest of the ordered structures that were tried, which isn't always the one that is known, and it may form only when hot or under pressure. Most measured compounds of Cu, Ni, Fe and Co give out more heat than is calculated, so a positive heat needn't mean that one doesn't form. The rivals are the elements and a list of binary compounds, calculated in the same way, with no solid solutions or ternary compounds. Phonons aren't tested.", "volume_change_on_forming_from_the_solid_elements_percent": -3.98, "heat_of_formation_kJ_per_mole_of_atoms": -2.59, "energy_above_its_rivals_kJ_per_mole_of_atoms": 5.39, "rivals_lowest_mixture_by_shares_of_the_atoms": {"Au": 0.333, "AuSn": 0.333, "CuAu": 0.333}, "largest_move_of_an_atom_on_relaxing_angstrom": 0.4, "largest_strain_of_the_cells_shape_percent": 2.6, "passes_the_test_of_stability": true, "test_of_stability": "On relaxing, no atom moves by over 0.6 Å and the cell's shape strains by at most 12%. The crystal also lies at most 5 kJ for each mole of atoms above its rivals, or, if the compound without additives already lies above its own rivals, at most 5 kJ more than that.", "volume_cubic_angstrom_per_atom": 17.47, "density_g_per_cm3": 15.369, "structure_before_relaxing": {"cell_angstrom": [[7.537, 0.0, 0.0], [0.7275, 7.5018, 0.0], [3.4047, 3.0905, 7.4726]], "symbols": ["Au", "Au", "Au", "Au", "Au", "Sn", "Au", "Au", "Cu", "Au", "Au", "Sn", "Cu", "Cu", "Au", "Au", "Au", "Sn", "Au", "Au", "Au", "Cu", "Au", "Sn"], "fractional_positions": [[0.25395, 0.25395, 0.8307], [0.24605, 0.24605, 0.1693], [0.58685, 0.41315, 0.5], [0.33157, 0.66842, 0.66315], [0.58157, 0.41842, 0.83685], [0.75, 0.75, 0.5], [0.75395, 0.75395, 0.8307], [0.74605, 0.74605, 0.1693], [0.08685, 0.91315, 0.5], [0.83157, 0.16842, 0.66315], [0.08157, 0.91842, 0.83685], [0.25, 0.25, 0.5], [0.50395, 0.00395, 0.3307], [0.49605, 0.99605, 0.6693], [0.83685, 0.16315, -0.0], [0.58157, 0.41842, 0.16315], [0.83158, 0.16843, 0.33685], [0.0, 0.5, -0.0], [0.00395, 0.50395, 0.3307], [0.99605, 0.49605, 0.6693], [0.33685, 0.66315, -0.0], [0.08158, 0.91842, 0.16315], [0.33158, 0.66842, 0.33685], [0.5, -0.0, -0.0]]}, "structure_after_relaxing": {"cell_angstrom": [[7.4697, 0.0978, 0.0492], [0.8193, 7.399, 0.0842], [3.4643, 3.1672, 7.6532]], "symbols": ["Au", "Au", "Au", "Au", "Au", "Sn", "Au", "Au", "Cu", "Au", "Au", "Sn", "Cu", "Cu", "Au", "Au", "Au", "Sn", "Au", "Au", "Au", "Cu", "Au", "Sn"], "fractional_positions": [[0.25865, 0.23982, 0.83965], [0.2403, 0.19689, 0.1958], [0.57136, 0.40876, 0.49846], [0.34441, 0.69893, 0.64382], [0.57705, 0.4194, 0.8401], [0.75575, 0.74141, 0.49918], [0.75739, 0.75491, 0.82004], [0.74432, 0.74533, 0.17812], [0.07335, 0.91515, 0.51869], [0.83081, 0.17064, 0.65333], [0.08382, 0.9228, 0.83034], [0.25482, 0.24175, 0.49722], [0.50945, 0.00806, 0.33334], [0.49662, 0.99907, 0.66496], [0.83233, 0.15876, 0.01261], [0.57226, 0.41652, 0.16636], [0.82334, 0.14146, 0.34716], [0.00891, 0.49045, 0.00495], [0.01709, 0.50747, 0.32357], [1.01173, 0.49858, 0.66524], [0.33413, 0.68437, -0.00702], [0.07301, 0.91732, 0.15536], [0.31305, 0.72307, 0.32826], [0.51606, -0.0009, -0.00955]]}, "additives_sites": "One ordered arrangement, the lowest that the learned potential PET-MAD found on relaxing candidates. It also gave the starting volume.", "unused_percentage": "Where the design's additive is \"none\", nothing is added, and the percentage beside it has no effect.", "run_times": ["search of arrangements with the learned potential PET-MAD (24 atoms): 62 s on 16 vCPUs (AMD EPYC).", "r²SCAN relaxation of the cell (24 atoms): 1,400 s on 16 vCPUs (Intel Xeon).", "r²SCAN relaxation of the cell (24 atoms): 1,418 s on 60 vCPUs (AMD EPYC).", "r²SCAN bands in the DFT code (24 atoms): 112 s on 60 vCPUs (AMD EPYC)."]}